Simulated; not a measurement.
{"formula": "LiMo2SbO8", "space_group": "C2/c", "property": "electric field gradients and quadrupole couplings", "method": {"name": "r²SCAN", "program": "dft", "known_error": "In our tests on 74 crystals, 83 quadrupole couplings of various elements lay typically 10% from the measured ones, and within 25% four times in five, though small ones can be far off."}, "notes": ["The gradients are for atoms at rest. Vzz is the tensor's principal value of largest size. A coupling is the size of eQVzz/h, for the isotope's tabulated quadrupole moment Q (Stone, IAEA, INDC(NDS)-0833, 2021). A site's number counts its element's sites in the structure's order.", "Spin–orbit coupling is left out, which can move the gradients at and beside Sb. In our tests it moved some heavy elements' by next to nothing, and Bi's in Bi₂Se₃ by over half.", "The remaining notes are on the crystal's structure and ground state.", "The gap in r²SCAN is typically 20 to 30% too narrow, by our tests."], "caution": "Some of these results are doubtful; see the notes after them.", "values": {"sites": {"Li": {"Vzz_1e21_V_per_m2": -0.048, "asymmetry": 0.64, "isotope": "7Li", "quadrupole_coupling_size_MHz": 0.047, "highest_NQR_line_MHz": 0.025}, "Mo": {"Vzz_1e21_V_per_m2": -10.4, "asymmetry": 0.54, "isotope": "95Mo", "quadrupole_coupling_size_MHz": 5.54, "highest_NQR_line_MHz": 1.58}, "Sb": {"Vzz_1e21_V_per_m2": -35.2, "asymmetry": 0.33, "Vzz_axis": "along b", "isotope": "121Sb", "quadrupole_coupling_size_MHz": 462, "highest_NQR_line_MHz": 136}, "O1": {"Vzz_1e21_V_per_m2": -7.78, "asymmetry": 0.74, "isotope": "17O", "quadrupole_coupling_size_MHz": 4.81, "highest_NQR_line_MHz": 1.33}, "O2": {"Vzz_1e21_V_per_m2": 2.82, "asymmetry": 0.85, "isotope": "17O", "quadrupole_coupling_size_MHz": 1.74, "highest_NQR_line_MHz": 0.472}, "O3": {"Vzz_1e21_V_per_m2": 3.51, "asymmetry": 0.71, "isotope": "17O", "quadrupole_coupling_size_MHz": 2.18, "highest_NQR_line_MHz": 0.603}, "O4": {"Vzz_1e21_V_per_m2": -3.13, "asymmetry": 0.99, "isotope": "17O", "quadrupole_coupling_size_MHz": 1.94, "highest_NQR_line_MHz": 0.514}}}, "structure": {"cell": {"a": 21.672, "b": 4.943, "c": 5.56, "beta": 100.37}, "sites": [["Li", "4c", 0.25, 0.25, 0], ["Mo", "8f", 0.1387, 0.2481, 0.2825], ["Sb", "4e", 0, 0.69, 0.25], ["O", "8f", 0.0526, 0.4097, 0.1175], ["O", "8f", 0.1048, 0.0454, 0.487], ["O", "8f", 0.1612, 0.4542, 0.9551], ["O", "8f", 0.2102, 0.0931, 0.2811]], "relaxed_in": "r²SCAN", "starting_structure": "a calculated one from the Materials Project"}, "ground_state": {"method": "r²SCAN", "program": "dft", "energy_above_hull_meV_per_atom": 6, "magnetic_order": "none"}, "notes_on_the_results": {"notes": ["By Löwdin's projections, Sb's p orbital along the axis of Vzz holds 0.80 electrons, and the two across it 0.50 each on average. These counts move charge from anions to cations, so they compare only between sites with like neighbours, and to about 0.03 electron. In our tests such counts followed large changes of a gradient, but not always those of about 10%.", "Where the asymmetry is near 1, Vzz's sign and axis say little."]}, "run_times": {"this_property": ["r²SCAN single point with electric field gradients (24 atoms, 144 k-points): 12 s on 16 vCPUs (AMD EPYC).", "r²SCAN single point (24 atoms, 144 k-points): 11 s on 16 vCPUs (AMD EPYC).", "Together these used 6.1 vCPU-minutes."]}}